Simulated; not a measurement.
{"step": "CHCHCCH* → CHCHC* + CH*", "face": "Rh(111)", "about": "Part of a network of reactions for the thermal atomic layer deposition of Rh on itself. The slab was cut from the crystal at rev-vdW-DF2's lattice (a = 3.811 Å), and is 6.6 Å thick, with its lowest 50% of atoms held. In rev-vdW-DF2's tests of this slab with Cl, CO and an adatom, a finer k-mesh than the energies' moved an energy of adsorption by up to 0.01 eV (0.6%), a wider cell (where the site was the same) by 0.04 eV (2.1%), and more held layers by 0.06 eV (3.0%), where the percentages are of those energies' mean size. The clean slab has no moment in rev-vdW-DF2, but r²SCAN+rVV10 has a magnetic state that is 3 meV an atom lower, which isn't used.", "method": "Plane-wave PAW DFT in our DFT code. rev-vdW-DF2 made the structures and vibrations, from starts that learned potentials proposed, and r²SCAN+rVV10, optB88-vdW and RPBE are single points on those structures. optB88-vdW is close kin to rev-vdW-DF2, so their agreement shows little, and RPBE has no dispersion, so it binds large fragments too weakly. A star marks what is adsorbed. Each fragment is alone in its cell on a clean face, where a film that grows is crowded and rough. Energies are electronic, with no zero-point energy unless they say so. The slab is Rh64, with its lowest 32 atoms held, in a cell of 1.01 nm² by 22.5 Å, with a dipole correction. Its k-mesh is 2×2 shifted for structures and 3×3 shifted for energies, which are extrapolated from a Gaussian smearing of 0.2 eV. Each energy had a search for lower electronic states. rev-vdW-DF2's also tested for a magnet, and the other methods have spin only where it found one. Wavenumbers are with the slab held still, so by the reduced mass the stretch of a bond to one of its atoms is too low, by up to about half where that atom is much the lighter. Reactants and products are each at their lowest found, and apart, from runs that aren't among those timed here. Atoms count as bonded within 1.22 times the sum of their covalent radii plus 0.1 Å, and hollows of different stacking aren't told apart.", "search": "The learned potential PET-MAD began 18 scans and 40 guesses with the bonds half made, and refined the lowest, which it also tried at 24 other places. Another learned potential climbed from 32 copies of the lowest tops. DFT tried 4 of the lowest paths, and a lower one may exist. Moves between sites and conformers are taken to be faster than the step. One calculator jumped between all these structures, which is the likely cause of any warning on its trajectory's energy.", "known_errors": ["Against 15 barriers of small molecules on Ru, Rh, Ir and NiAl, derived from measurements (three are those of functionals that match molecular beams, one of them RPBE), the mean absolute error was 0.41 eV (46% of the mean size) in rev-vdW-DF2, 0.50 (55%) in r²SCAN+rVV10, 0.35 (39%) in optB88-vdW and 0.16 (18%) in RPBE. On average rev-vdW-DF2 put the 7 from the gas 0.56 eV (77%) too low, the 5 splittings on the surface 0.29 eV (31%) too low and the 3 recombinations 0.28 eV (22%) too high. In rev-vdW-DF2, 29 differences between them of over 0.2 eV (0.87 on average) were 58% off, and 86% had the right sign. So rev-vdW-DF2 missed our pass mark (0.2 eV and 25%, with differences under 50% off and 85% right in sign). RPBE met it. Trends between faces are barely tested. No measured case had a halogen, a precursor or a large ligand, or was on Mo or a silicide.", "A random 162 steps were searched again on PET-MAD alone, about three times as hard and from another seed. In rev-vdW-DF2 its top was over 0.1 eV lower (about 14% of a typical barrier) in 24, and that much higher in 11. Only 10 of the lower ones were converged saddles that lead to the products, and those were at most 0.5 eV lower.", "As a test of the program alone, VASP made r²SCAN+rVV10 single points on the same structures for 1099 steps of smaller fragments without spin. Its barriers differed from our DFT code's by a mean 0.004 eV (0.6% of their mean size), and by at most 0.03."], "outcome": "The top is a saddle that was converged on DFT's forces, with a negative curvature along its mode. DFT relaxations from its two sides gave the structures before and after it. Those could stop at 0.05 eV/Å, so either may be a shelf and no true minimum.", "top_above_the_reactants_eV": {"rev-vdW-DF2": 1.22, "r²SCAN+rVV10": 1.26, "optB88-vdW": 1.28, "RPBE": 1.25, "range": "0.06 eV, 5% of their mean size (0.06 eV without RPBE)"}, "reaction_energy_eV": {"rev-vdW-DF2": -0.13, "r²SCAN+rVV10": -0.24, "optB88-vdW": -0.07, "RPBE": -0.09, "range": "0.17 eV, 128% of their mean size (0.17 eV without RPBE)", "signs": "agree"}, "rates": {"about": "By transition-state theory, at kT/h over the highest in free energy of the top and the two sides, with no tunnelling, diffusion or count of equivalent paths. Where two fragments meet, a constant is per site, and is to be multiplied by both coverages. The adsorbate's atoms vibrate harmonically on a rigid slab, with imaginary modes and those under 50 cm⁻¹ raised to that, which understates the entropy of what is loosely bound.", "°C": [200, 300, 400], "forward": {"rev-vdW-DF2_zero_point_change_to_the_top_eV": -0.07, "rev-vdW-DF2_prefactor_over_the_top_at_300_°C_per_s": "8.5e+12", "log10_rate_constant_per_s": {"rev-vdW-DF2": [0.6, 2.8, 4.4], "r²SCAN+rVV10": [0.3, 2.5, 4.1], "optB88-vdW": [0.1, 2.4, 4.0], "RPBE": [0.4, 2.6, 4.2], "range": [0.5, 0.4, 0.4], "range_without_RPBE": [0.5, 0.4, 0.4]}}, "backward": {"rev-vdW-DF2_zero_point_change_to_the_top_eV": -0.02, "rev-vdW-DF2_prefactor_over_the_top_at_300_°C_per_s": "9.3e+12", "log10_rate_constant_per_s": {"rev-vdW-DF2": [-1.2, 1.3, 3.1], "r²SCAN+rVV10": [-2.8, 0.0, 1.9], "optB88-vdW": [-1.1, 1.4, 3.1], "RPBE": [-1.1, 1.4, 3.2], "range": [1.7, 1.4, 1.3], "range_without_RPBE": [1.7, 1.4, 1.2]}}}, "in_rev-vdW-DF2": {"apart": {"CHCHCCH*": "C to 2 Rh (×3); C to 1 Rh", "CH*": "C to 3 Rh", "CHCHC*": "C to 3 Rh; C to 1 Rh; C to 2 Rh"}, "along_the_path": {"before": {"eV_against_the_top_on_the_structures_mesh": -1.02, "parting_C1–C3_Å": 1.39, "bonded": "C to 2 Rh (×3); C to 1 Rh"}, "top": {"eV_against_the_top_on_the_structures_mesh": 0.0, "parting_C1–C3_Å": 1.87, "bonded": "C to 3 Rh (×2); C to 1 Rh; C to 2 Rh"}, "after": {"eV_against_the_top_on_the_structures_mesh": -1.1, "parting_C1–C3_Å": 2.84, "bonded": "C to 3 Rh (×2); C to 1 Rh; C to 2 Rh"}}, "at_the_top": {"bonds_to_the_slab_Å": {"C1–Rh(s)": [1.97, 2.01, 2.27], "C3–Rh(s)": [1.97, 1.98, 2.44], "C4–Rh(s)": [2.22], "C6–Rh(s)": [2.03, 2.16]}, "own_bonds_Å": {"C1–H2": 1.1, "C1–C3": 1.87, "C3–C4": 1.45, "C4–H5": 1.1, "C4–C6": 1.43, "C6–H7": 1.1}, "bader_charge_e": -0.64, "bader_charges_e": {"C1": -0.33, "H2": 0.1, "C3": -0.25, "C4": -0.06, "H5": 0.06, "C6": -0.22, "H7": 0.05}, "work_function_eV": {"clean": 5.43, "with_it": 4.86}, "d_band_centre_of_the_bonded_atoms_when_clean_eV": -1.77, "largest_move_of_a_slab_atom_Å": 0.16, "wavenumbers_cm-1": "602i 158 252 325 378 436 477 517 588 635 674 751 837 864 1010 1115 1161 1290 2974 3007 3013", "structure_Å": "C1 0.00 0.00 1.38; H2 0.23 -0.14 2.44; C3 -1.87 -0.02 1.35; C4 -2.79 -0.83 2.12; H5 -3.31 -0.39 2.98; C6 -3.07 -2.18 1.74; H7 -3.72 -2.75 2.42; Rh(s) -0.95 -1.01 -0.08; Rh(s) 0.32 1.47 0.11; Rh(s) 1.66 -0.90 0.11; Rh(s) -3.80 -0.91 0.15; Rh(s) -2.36 1.45 0.12; Rh(s) -2.36 -3.24 0.16"}}, "run_times": ["a search for a fragment's poses with the learned potential PET-MAD (71 atoms): 318 s on 16 vCPUs (AMD EPYC).", "a search for a step's saddles with the learned potential PET-MAD (71 atoms): 461 s on 16 vCPUs (AMD EPYC).", "rev-vdW-DF2 search for a saddle and its ends in our DFT code, with the learned potential PET-MAD choosing the steps, 2 runs (71 atoms): 496 to 898 s each on 16 vCPUs (AMD EPYC, Intel Xeon).", "rev-vdW-DF2 relaxation of a slab in our DFT code (64 atoms): 27 s on 16 vCPUs (AMD EPYC).", "rev-vdW-DF2 single point on a slab in our DFT code, with a search for lower electronic states, 3 runs (64 to 71 atoms): 21 to 578 s each on 16 vCPUs (AMD EPYC, Intel Xeon).", "r²SCAN+rVV10 single point on a slab in our DFT code, with a search for lower electronic states, 2 runs (64 to 71 atoms): 103 to 227 s each on 16 vCPUs (AMD EPYC, Intel Xeon).", "optB88-vdW single point on a slab in our DFT code, with a search for lower electronic states, 2 runs (64 to 71 atoms): 43 to 45 s each on 16 vCPUs (AMD EPYC).", "RPBE single point on a slab in our DFT code, with a search for lower electronic states, 2 runs (64 to 71 atoms): 26 to 59 s each on 16 vCPUs (AMD EPYC, Intel Xeon).", "searches for saddles and their ends with a learned potential, and not DFT (71 atoms): 14 s on one shared H100.", "rev-vdW-DF2 force constants of an adsorbate by finite differences in our DFT code, 2 runs (71 atoms): 232 to 699 s each on 16 vCPUs (AMD EPYC, Intel Xeon)."]}